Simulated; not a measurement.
{"formula": "BaAuBi", "space_group": "P6_3/mmc", "property": "Mössbauer parameters", "of": {"nucleus": "197Au"}, "method": {"name": "r²SCAN+rVV10", "program": "dft", "known_error": "Those of linear gold(I) were 11 to 38% too small, and those of square-planar gold(III) up to 1.9 mm/s off, most of all where the measured one is near zero."}, "notes": ["Spin–orbit coupling is left out, which can move the gradients at and beside Au and Bi. In our tests it moved some heavy elements' by next to nothing, and Bi's in Bi₂Se₃ by over half.", "The line was fitted to shifts from −1.47 to +2.45 mm/s, so one outside that range may be further off."], "caution": "The crystal's structure or ground state is in some doubt; see the notes after the results.", "structure": {"cell": {"a": 4.906, "c": 9.28}, "sites": [["Ba", "2a", 0, 0, 0], ["Au", "2c", "1/3", "2/3", 0.25], ["Bi", "2d", "1/3", "2/3", 0.75]], "relaxed_in": "r²SCAN+rVV10", "starting_structure": "a calculated one from the Open Quantum Materials Database"}, "values": {"sites": {"Au": {"isomer_shift_mm_per_s": null, "quadrupole_splitting_mm_per_s": 3.5, "Vzz_1e21_V_per_m2": 33.0, "asymmetry": 0, "Vzz_axis": "along c"}}}, "ground_state": {"method": "r²SCAN+rVV10", "program": "dft", "energy_above_hull_meV_per_atom": 0, "magnetic_order": "none"}, "notes_on_the_results": {"notes": ["The parameters are for atoms at rest. Velocities are for the γ ray of 77.3 keV. The splitting has the sign of eQVzz, for the ground level's tabulated quadrupole moment Q of +547 mb (Stone, IAEA, INDC(NDS)-0833, 2021).", "At Au the isomer shift comes out as +3.36 mm/s.", "By Löwdin's projections in the DFT code, Au's d orbitals hold 9.72 electrons, and dxy + dx²−y² − (dxz + dyz)/2 − dz² is −0.05, with z along the axis of Vzz. These counts move charge from anions to cations, so they compare only between sites with like neighbours, and to about 0.03 electron. A positive imbalance makes Vzz more positive, but uneven p orbitals, which aren't counted, often outweigh it.", "The isomer shift is against a source in Pt, from the density at the nucleus by a straight line that is fitted to the measured shifts of 12 sites. It misses those by nearly a fifth of their range, so the shift isn't given as a value.", "The remaining notes are on the crystal's structure and ground state.", "Learned potentials relaxed some other structures of this formula and put them higher, and DFT didn't calculate them, so one may still be lower."]}, "run_times": {"this_property": ["r²SCAN+rVV10 single point with electric field gradients (6 atoms, 2,601 k-points): 51 s on 4 vCPUs (Intel Xeon).", "r²SCAN+rVV10 single point with electric field gradients on a coarser k-mesh as a check (6 atoms, 1,183 k-points): 24 s on 4 vCPUs (Intel Xeon).", "r²SCAN+rVV10 single point (6 atoms, 600 k-points): 20 s on 4 vCPUs (AMD EPYC).", "Together these used 6.3 vCPU-minutes."]}}